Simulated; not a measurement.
{"subject": "Diffusion of one Ru adatom on Pt(111) with a quarter monolayer of Cl", "series": ["Adatoms on Pt(111) with a quarter monolayer of Cl, in which the adatom changes", "Ru adatoms on Pt(111), with a quarter monolayer of an adsorbate, in which the adsorbate changes"], "substrate": "The cell has Pt₆₄Cl₄ and one adatom, in 11.08 × 11.08 Å at 60°, and is 23.9 Å high. It was cut from the fcc crystal (a = 3.918 Å in PBEsol), with close-packed rows along x, and its lowest 32 atoms are held. The added element's arrangement is a chosen model, p(2×2) and begun in the fcc hollows, and wasn't compared with others, such as mixed, clustered or misfitted ones. The clean slab was relaxed in each semilocal method, also from one random shake, after which it distorted by up to 0.65 Å in RPBE (which lowers the cell by 0.15 eV). Each method keeps its own lowest structure, and the others' began from r²SCAN+rVV10's. No other reconstruction was tried, whatever the real face does.", "method": {"PBEsol": "Plane-wave PAW in the DFT code, with a cutoff of 420 eV (the middle of a smooth one), 3 × 3 k-points centred on Γ, Gaussian smearing of 0.15 eV extrapolated to zero, and a dipole correction. Spin is collinear, with a free moment. Each site and saddle is converged to 0.03 eV/Å on DFT's own forces, and each saddle's DFT curvature along its path is negative or nearly zero, unless a doubt says otherwise. Forces had an SCF tolerance of 1e-6 eV an atom, which is looser than the default. Each energy had the default, and the program's search for lower electronic states. In a magnetic slab that search keeps the order of the slab's moments.", "r²SCAN+rVV10": "Converged in the same way at its own lattice constant (+0.2%), with a cutoff of 570 eV. Its points began at PBEsol's, and it had no search of its own for other sites or paths.", "RPBE": "Converged in the same way at its own lattice constant (+1.9%), with a cutoff of 420 eV. PBEsol's points didn't give its barriers, so it had a search of its own, from those paths.", "search": "The learned potential PET-MAD-S v1.6.0 and then PET-OMAD-S v1.0.0, corrected to this case's 98 PBEsol points, proposed the structures. From 10 unlike places it found 5 sites and traced 25 paths between sites. Exchange with the surface's atoms isn't covered. Every energy here is DFT's, but which sites a saddle joins, and the stability of each point in other directions, rest on that corrected potential.", "left_out": "The energies have no zero-point or thermal part, and no spin–orbit coupling. The cell is neutral, and the surface has no defects but those named."}, "known_errors": ["No measurement on a strained, capped, alloyed or partly covered metal was compared. Against 87 measured barriers on flat faces, mostly of metals, r²SCAN+rVV10's median error is 26% (0.08 eV), more often too high than too low, which misses our mark of 20%. Between cases that share an adatom or a substrate and differ by over 0.1 eV, it has the right order in 169 of 186 pairs, with a mean error of 47% of the mean difference. The measurements have errors too, and those of different laboratories sometimes differ severalfold. On the 67 that all three have, the median errors are 25% in r²SCAN+rVV10, 26% in PBEsol and 19% in RPBE.", "Against 26 measured adsorption energies of metal atoms, nearly all on metals, r²SCAN+rVV10's median error is 26% (0.53 eV; always guessing the measured median gives 15%), and it binds too strongly in 21. That misses our mark of 10%.", "A harder search from other starts, begun on another potential, was made for 24 random cases of this sort. It changed none of 31 barriers by over 0.03 eV, and 2 more had a value in only one of the searches. Rearranged structures are only met by chance, and it met one over 0.1 eV below the usual search's lowest in 1 of those cases. In one its lowest site was 1.6 eV (20%) higher.", "In 15 random cases on flat metals, two more layers with a finer k-mesh and more vacuum changed barriers by a mean of 0.01 eV (2% of their mean size) and at most 0.03 eV, and adsorption energies by a mean of 0.04 eV (1% or less of their mean size) and at most 0.14 eV. In 1 case the larger cell gave no barrier. In one more the two cells' lowest sites were unlike structures, 2.8 eV apart.", "In 11 random cases on flat metals, a wider cell changed barriers by a mean of 0.01 eV (3% of their mean size) and at most 0.07 eV, and adsorption energies by a mean of 0.04 eV (1% of their mean size) and at most 0.11 eV. In one more the two cells' lowest sites were unlike structures, 1.1 eV apart."], "meanings": "An adsorption energy is from the clean slab and the free atom, and is negative where the atom binds. A barrier for hopping is the highest saddle on the lowest route that was found from the adatom's lowest site to a copy of it, less that site's energy. A structure counts as rearranged, and not as a site, if an atom of the slab has left its place, or if the adatom lies over 2 Å below where it would touch the slab from above (by covalent radii). The capping Cl isn't counted in that height, so a site may lie between the caps or under them. At a site the Cl may have moved to the next hollow, but not off the slab.", "doubts": ["Some of these results are doubtful; see the notes after them."], "energies_eV": {"barrier for hopping, in the easiest direction": {"PBEsol": 0.456, "r²SCAN+rVV10": 0.38}, "adsorption energy": {"PBEsol": -6.915, "r²SCAN+rVV10": -6.112}, "adsorption energy in the rearranged structure": {"PBEsol": -6.997}}, "not_found": ["RPBE has no barrier for hopping in the easiest direction, as its search found no stable site or no path for that.", "The adsorption energy isn't given in RPBE. Near PBEsol's site it converged to -5.57 eV, in a structure that its search didn't count as a site, and the lowest one that it did count has -4.91 eV."], "agreement_between_methods": ["The barrier for hopping spans 0.076 eV among these 2 methods, or 18% of their mean size.", "The adsorption energy spans 0.803 eV among these 2 methods, or 12% of their mean size.", "They agree on the sign of each energy that more than one of them gives."], "routes_in_PBEsol": {"barrier for hopping, in the easiest direction": "Routes of this height span the whole plane. On the corrected potential one of them has 7 moves, of 2.8, 0.7, 0.7, 1.5, 0.0, 0.7 and 0.7 Å, and advances by (2.8, 4.8) Å. A move of under 0.3 Å is the surface's own rearrangement, such as a dimer's flip."}, "sites_and_saddles_in_PBEsol": {"lowest site": {"nearest_neighbours_A": "1 Cl at 2.23, 1 Cl at 2.24, 2 Pt at 2.40, 2 Pt at 2.87", "height_over_the_clean_slab's_outermost_atom_A": -0.08, "most_displaced_atom_of_the_slab": "Cl, by 1.89 Å, with its neighbours 1 Ru at 2.23, 1 Pt at 2.45 Å", "adatom's_Bader_charge_e": 0.66, "adatom's_Hirshfeld_moment_muB": 0.0, "change_in_the_work_function_eV": 0.03, "atoms_around_the_adatom_A": "Ru 0.00 0.00 0.00; Cl 1.80 -1.02 0.82; Cl -1.79 1.01 0.88; Pt -0.88 -1.35 -1.78; Pt 0.76 1.35 -1.84; Pt 2.07 -1.17 -1.61; Pt -2.11 1.13 -1.58; Pt 0.66 -3.53 -1.80; Pt 3.48 1.18 -1.78; Pt -0.74 0.42 -3.99; Pt -0.77 3.60 -1.78; Pt -3.55 -1.19 -1.78"}, "saddle of the hop": {"energy_over_the_lowest_site_eV": 0.456, "nearest_neighbours_A": "1 Cl at 2.20, 2 Cl at 2.25, 1 Pt at 2.41, 2 Pt at 2.83", "height_over_the_clean_slab's_outermost_atom_A": 0.27, "most_displaced_atom_of_the_slab": "Cl, by 2.34 Å, with its neighbours 1 Ru at 2.20 Å", "adatom's_Bader_charge_e": 0.86, "adatom's_Hirshfeld_moment_muB": 0.15, "cell's_moment_muB": 0.29, "change_in_the_work_function_eV": 0.37, "adatom's_rough_share_of_the_motion_along_the_path": 0.23, "atoms_around_the_adatom_A": "Ru 0.00 0.00 0.00; Cl -0.01 -1.38 1.71; Cl 1.66 1.48 0.36; Cl -1.66 1.48 0.36; Pt 0.00 -1.15 -2.12; Pt -1.42 1.40 -2.01; Pt 1.43 1.40 -2.00; Pt -2.76 -1.04 -2.17; Pt 2.76 -1.04 -2.17"}, "other site 1": {"energy_over_the_lowest_site_eV": 0.0, "nearest_neighbours_A": "1 Cl at 2.23, 1 Cl at 2.24, 2 Pt at 2.40, 1 Pt at 2.85, 1 Pt at 2.87", "height_over_the_clean_slab's_outermost_atom_A": -0.09, "most_displaced_atom_of_the_slab": "Cl, by 1.90 Å, with its neighbours 1 Ru at 2.23, 1 Pt at 2.45 Å", "adatom's_Bader_charge_e": 0.66, "adatom's_Hirshfeld_moment_muB": 0.0, "change_in_the_work_function_eV": 0.1, "atoms_around_the_adatom_A": "Ru 0.00 0.00 0.00; Cl 0.02 2.07 0.82; Cl -0.04 -2.06 0.88; Pt 1.58 -0.03 -1.81; Pt -1.61 -0.10 -1.77; Pt 0.03 2.35 -1.61; Pt -0.07 -2.40 -1.58; Pt -2.73 2.33 -1.80; Pt 0.00 -0.83 -3.98; Pt 2.78 2.40 -1.79; Pt 2.77 -2.46 -1.74; Pt -2.81 -2.49 -1.78"}, "rearranged structure": {"energy_over_the_lowest_site_eV": -0.082, "nearest_neighbours_A": "1 Cl at 2.24, 1 Cl at 2.31, 1 Cl at 2.32, 1 Pt at 2.51, 1 Pt at 2.52", "height_over_the_clean_slab's_outermost_atom_A": 0.32, "most_displaced_atom_of_the_slab": "Cl, by 5.17 Å, with its neighbours 1 Ru at 2.24 Å", "adatom's_Bader_charge_e": 0.85, "adatom's_Hirshfeld_moment_muB": 1.26, "cell's_moment_muB": 2.33, "change_in_the_work_function_eV": 0.62, "atoms_around_the_adatom_A": "Ru 0.00 0.00 0.00; Cl -0.02 -0.02 2.24; Cl 2.00 -1.13 0.19; Cl -2.00 1.15 0.19; Pt 0.68 1.27 -2.06; Pt -0.80 -1.21 -2.06; Pt 2.12 -1.19 -2.12; Pt -2.15 1.20 -2.13; Pt 0.64 -3.51 -2.20"}}, "in_the_other_searches": {"RPBE": {"lowest site": {"nearest_neighbours_A": "1 Cl at 2.25, 1 Cl at 2.31, 1 Cl at 2.32, 1 Pt at 2.51", "size_of_the_adatom's_moment_muB": 0.85}}}, "clean_surface": {"work_function_eV": {"PBEsol": 5.21, "r²SCAN+rVV10": 5.41, "RPBE": 5.47}, "largest_Hirshfeld_moment_of_an_atom_muB": {"PBEsol": 0.0, "r²SCAN+rVV10": 0.39, "RPBE": 0.0}}, "free_atom": {"moment_muB": {"PBEsol": 4.0, "r²SCAN+rVV10": 4.0, "RPBE": 4.0}}, "notes_on_the_results": {"doubts": ["PBEsol converged on a lower minimum than the one given, which the search's last paths don't include, so it may have missed a lower site.", "The search met a structure in which the atom has gone beneath the surface, or displaced or reacted with its atoms, and which is 0.08 eV lower in PBEsol and 0.83 eV lower in RPBE. So any barriers are those of a metastable adatom, and the barrier to that structure, which wasn't calculated, may be lower.", "In PBEsol a path between sites that is lower than the hop leads down into a rearranged structure, on the corrected potential. It wasn't counted as a hop, so the atom may well sink or react before it hops, and no rates are given.", "At the saddle of the hop one Pt–Cl bond has gone from 2.46 to 3.84 Å, with that Cl 2.20 Å from the adatom. So that barrier is of a move that breaks or stretches such a bond, and only the corrected potential says that it's remade afterwards.", "The methods give the adatom unlike spins at its lowest site, with 0.0 μB in PBEsol, 2.5 μB in r²SCAN+rVV10 and 0.8 μB in RPBE.", "The clean slab is magnetic in r²SCAN+rVV10 (up to 0.39 μB on an atom), but not in PBEsol and RPBE. That magnetism may be an error of the functional, which its values then carry.", "The clean slab takes another structure in RPBE than in r²SCAN+rVV10, so their values are for unlike surfaces."]}, "run_times": ["r²SCAN+rVV10 relaxation of a bulk metal in the DFT code (1 atoms): 10 s on 8 vCPUs (AMD EPYC).", "r²SCAN+rVV10 relaxation of a clean slab (68 atoms): 1,627 s on 16 vCPUs (AMD EPYC).", "PBEsol relaxation of a bulk metal in the DFT code (1 atoms): 7 s on 8 vCPUs (AMD EPYC).", "PBEsol relaxation of a clean slab, 2 runs (68 atoms): 63 to 554 s each on 16 vCPUs (AMD EPYC, AMD EPYC 9755).", "search for sites and paths on the learned potential PET-MAD-S v1.6.0 (69 atoms): 1,063 s on 8 vCPUs (Intel Xeon).", "PBEsol single points that steer the search in the DFT code, 22 runs (69 atoms): 11 to 29 s each on one H100.", "search for sites and paths on the learned potential PET-OMAD-S v1.0.0, corrected to the DFT points so far, 3 runs (69 atoms): 71 to 2,993 s each on 8 vCPUs (AMD EPYC, Intel Xeon).", "search for sites and paths on the learned potential PET-OMAD-S v1.0.0, corrected to the DFT points so far, 11 runs (69 atoms): 395 to 1,075 s each on 16 vCPUs (AMD EPYC, Intel Xeon).", "PBEsol points that settle a minimum, and its search for lower states, in the DFT code, 10 runs (69 atoms): 31 to 79 s each on one H100.", "PBEsol points that settle a saddle, and its search for lower states, in the DFT code, 5 runs (69 atoms): 29 to 71 s each on one H100.", "PBEsol single point of a clean slab, with the search for lower states, in the DFT code (68 atoms): 425 s on 16 vCPUs (Intel Xeon).", "PBEsol states of a free atom in the DFT code (1 atoms): 14 s on 8 vCPUs (AMD EPYC).", "r²SCAN+rVV10 single point of a clean slab, with the search for lower states, in the DFT code (68 atoms): 1,506 s on 16 vCPUs (Intel Xeon Platinum 8488C).", "r²SCAN+rVV10 states of a free atom in the DFT code (1 atoms): 60 s on 8 vCPUs (AMD EPYC).", "r²SCAN+rVV10 points that settle a minimum, and its search for lower states, in the DFT code, 2 runs (69 atoms): 133 to 139 s each on one H100.", "r²SCAN+rVV10 points that settle a saddle, and its search for lower states, in the DFT code (69 atoms): 250 s on one H100.", "RPBE relaxation of a bulk metal in the DFT code (1 atoms): 8 s on 8 vCPUs (AMD EPYC).", "RPBE relaxation of a clean slab, 2 runs (68 atoms): 87 to 547 s each on 16 vCPUs (Intel Xeon 6975P-C).", "RPBE single point of a clean slab, with the search for lower states, in the DFT code (68 atoms): 494 s on 16 vCPUs (Intel Xeon 6975P-C).", "RPBE states of a free atom in the DFT code (1 atoms): 16 s on 8 vCPUs (AMD EPYC).", "RPBE points that settle a minimum, and its search for lower states, in the DFT code, 4 runs (69 atoms): 47 to 68 s each on one H100.", "RPBE points that settle a saddle, and its search for lower states, in the DFT code (69 atoms): 61 s on one H100.", "search for sites and paths on the learned potential PET-OMat-S v1.0.0, corrected to the DFT points so far (69 atoms): 132 s on 16 vCPUs (AMD EPYC).", "RPBE single points that steer the search in the DFT code (69 atoms): 24 s on one H100."]}